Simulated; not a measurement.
{"formula": "WNiP", "space_group": "P-62m", "property": "Bader charges", "method": {"name": "r²SCAN, with Bader's analysis of the density", "program": "our DFT code", "known_error": "In our tests on over 100 crystals, our DFT code's and VASP's mean charges of an element differed by 0.01 e in the median, and by about 0.3 e at most, in perchlorates, where our DFT code's match a calculation with all the electrons."}, "notes": ["Sites are numbered by element in the order of the structure's list, and are given only where an element's atoms differ by 0.05 e or more.", "A Bader charge is not an oxidation state: in a salt it's usually smaller, and in an alloy it also counts how the atoms share the space.", "Our own script averages the atoms' charges, and gives any maximum of the density on a bond between two like atoms of a non-metal or metalloid to those atoms.", "Electrons between the atoms, as in an electride, count as an atom's unless the density has a maximum there.", "The values leave out spin–orbit coupling."], "caution": "The crystal's structure or ground state is in some doubt; see the notes after the results.", "structure": {"cell": {"a": 5.791, "c": 3.769}, "sites": [["W", "3f", 0.4144, 0, 0], ["Ni", "3g", 0.7473, 0, 0.5], ["P", "1a", 0, 0, 0], ["P", "2d", "1/3", "2/3", 0.5]], "relaxed_in": "r²SCAN", "starting_structure": "a calculated one from the Materials Project"}, "values": {"mean_charges_e": {"W": 0.87, "Ni": -0.01, "P": -0.85}, "charges_of_unlike_sites_e": {"P1": -0.73, "P2": -0.92}, "mean_basin_volumes_Å3": {"W": 13.5, "Ni": 9.8, "P": 13.1}}, "ground_state": {"method": "r²SCAN", "program": "our DFT code", "energy_above_hull_meV_per_atom": 52, "magnetic_order": "none"}, "notes_on_the_results": {"notes": ["The remaining notes are on the crystal's structure and ground state.", "Learned potentials relaxed some other structures of this formula and put them higher, and DFT didn't calculate them, so one may still be lower."]}, "run_times": {"this_property": ["Our DFT code, r²SCAN single point with Bader charges (9 atoms, 1,053 k-points): 41 s on 4 vCPUs (AMD EPYC)."]}}